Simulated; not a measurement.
{"material": "amorphous Si₄₂Al₄₀Zr₁₈ oxide", "family": "silicate glasses and oxynitrides", "design": {"base": "Si", "second": "Al", "second_percent": 40, "third": "Zr", "third_percent": 18, "fourth": null, "fourth_percent": 0, "nitrogen": 0}, "nominal_atomic_percent": {"Al": 14.29, "O": 64.29, "Si": 15.0, "Zr": 6.43}, "method": "One cell of this glass, which learned potentials quenched from the melt and DFT then relaxed. One cell's values scatter about the glass's. Springs kept the hot anions from pairing. So fast a quench leaves more disorder than a real glass has, and the composition may really crystallise or unmix. VASP then calculated the cells in r²SCAN+rVV10 at one k-point, without spin. A cell counts as relaxed if no force is over 0.15 eV/Å. A learned potential proposes how the ions follow a strain or a field, and directions in which it slides are pinned. That can leave one cell's modulus a fifth too high. The moduli are Voigt's averages, an upper bound. Neighbours are counted within 1.32 times the cation's usual distance to its three nearest anions, and their means are over the cations. The mean bond length averages each kind of bond's median. The formation energy is from the elements' crystals and molecules, whose runs had their own cutoff and k-meshes, with no correction. The electrons' responses are plain r²SCAN's. The spectrum is of independent electrons on a finer mesh, with the empty bands raised by HSE06's shift. Tauc's line is fitted where α is 30,000 to 200,000 per cm, and no gap is given where it ends well below the cells' lowest transitions. The index is at 633 nm, from ε∞ in a finite field, with that spectrum's dispersion.", "check_against_measurements": {"summary": "Against measurements on dense films and bulk glasses of oxides and oxynitrides, this method's mean error, and its root-mean-square error in a change, were: density 1% low and 5% (45 cases); Young's modulus 18% low and 21% (29 cases); index 1% high and 3% (34 cases); dielectric constant κ 3% low and 37% (76 cases); Tauc gap 13% low and 23% (31 cases, and 1 with no value). Over amorphous materials of all sorts, they were 1% high and 2% for 50 bond lengths, and 1% high and 13% for 53 coordination numbers. No formation energy or thermal conductivity was compared.", "properties": {"density": {"bar": "met", "least_change_taken_as_resolved": "12%"}, "Young's modulus": {"bar": "missed, with an error in a change of 21% (23% among films), against a bar of 11% and 64% for predicting no change", "least_change_taken_as_resolved": "26%"}, "refractive index": {"bar": "missed, with an error in a change of 4.1% among films, against a bar of 3.5% and 19% for predicting no change", "least_change_taken_as_resolved": "7%"}, "dielectric constant κ": {"bar": "missed, with an error in a change of 37% (45% among films), against a bar of 15% and 90% for predicting no change", "least_change_taken_as_resolved": "57%"}, "Tauc gap": {"bar": "missed, with an error in a change of 23%, against a bar of 9% and 39% for predicting no change", "least_change_taken_as_resolved": "26%"}, "mean bond length": {"bar": "missed, with an error in a change of 2.7% among films, against a bar of 2% and 22% for predicting no change", "least_change_taken_as_resolved": "4%"}, "mean coordination number": {"bar": "missed, with an error in a change of 13% (15% among films), against a bar of 10% and 69% for predicting no change", "least_change_taken_as_resolved": "17%"}}}, "atoms_in_the_cell": {"Al": 14, "O": 63, "Si": 15, "Zr": 6}, "density_g_per_cm3": 3.048, "youngs_modulus_gpa": 83.07, "mean_coordination": 4.429, "mean_bond_length_angstrom": 1.797, "formation_energy_ev_per_atom": -3.148, "static_dielectric_constant": 7.246, "refractive_index": 1.654, "tauc_gap_ev": 5.639, "bulk_modulus_gpa": 63.54, "shear_modulus_gpa": 32.396, "electronic_dielectric_constant": 2.688, "hse06_gap_between_levels_at_gamma_ev": 5.59, "failures": [], "structure_from_the_learned_potential": {"cubic_cell_side_angstrom": 10.891, "positions_angstrom": {"Al": [[4.851, 7.686, 10.766], [5.05, 5.112, 8.766], [7.277, 5.563, 10.094], [5.674, 9.34, 8.842], [9.857, 0.009, 6.525], [6.886, 2.842, 8.118], [8.942, 0.963, 9.809], [9.598, 7.826, 10.803], [3.439, 7.794, 2.218], [1.816, 6.113, 4.804], [2.176, 5.018, 8.028], [9.028, 9.425, 2.906], [4.18, 2.359, 2.071], [0.265, 4.217, 6.396]], "O": [[1.172, 7.673, 5.031], [1.891, 5.114, 6.285], [3.778, 0.781, 2.669], [2.011, 6.529, 8.739], [2.331, 9.418, 7.589], [2.95, 6.287, 3.263], [8.744, 1.97, 0.683], [9.872, 5.353, 1.793], [5.082, 7.082, 1.562], [9.57, 8.368, 9.181], [0.179, 6.899, 0.012], [10.348, 1.89, 9.371], [0.088, 0.733, 1.29], [9.105, 10.891, 8.216], [4.372, 2.654, 0.244], [5.64, 6.291, 9.943], [8.675, 0.191, 2.554], [5.554, 1.555, 4.577], [8.304, 10.344, 10.57], [4.483, 8.921, 3.203], [3.184, 3.602, 2.686], [8.201, 6.775, 0.328], [5.749, 7.006, 4.952], [7.882, 2.962, 4.298], [8.17, 8.396, 4.081], [1.075, 9.631, 10.28], [9.178, 9.158, 6.594], [7.549, 4.491, 0.666], [5.777, 4.289, 4.819], [10.391, 2.977, 5.574], [10.713, 9.647, 3.692], [3.474, 0.639, 6.368], [6.268, 0.656, 0.872], [7.17, 8.82, 8.03], [5.075, 5.495, 7.088], [5.973, 9.178, 10.605], [6.288, 4.0, 9.378], [3.511, 4.237, 9.032], [10.025, 2.321, 3.127], [5.443, 2.372, 7.288], [9.877, 8.813, 1.379], [0.664, 0.285, 6.582], [5.892, 2.911, 2.439], [5.316, 10.806, 8.124], [7.449, 6.079, 2.821], [10.023, 5.466, 6.741], [3.454, 1.604, 8.807], [1.609, 5.108, 1.244], [6.004, 9.688, 5.255], [2.299, 10.008, 4.898], [4.334, 8.259, 9.048], [3.156, 8.052, 0.42], [0.903, 3.75, 8.117], [9.022, 0.836, 5.3], [7.251, 9.156, 1.895], [1.916, 8.738, 2.65], [7.508, 6.072, 6.256], [8.037, 3.678, 7.173], [8.288, 5.787, 8.735], [7.419, 1.8, 9.416], [1.794, 2.762, 10.384], [1.078, 4.835, 3.872], [10.638, 4.331, 10.414]], "Si": [[4.477, 1.15, 7.622], [9.33, 2.268, 4.616], [8.758, 9.28, 8.208], [1.21, 8.979, 4.126], [7.004, 10.138, 0.617], [6.294, 2.902, 4.078], [3.314, 2.774, 9.895], [5.981, 5.588, 5.747], [8.304, 5.641, 1.581], [0.405, 3.111, 9.587], [2.206, 4.835, 2.72], [2.105, 10.533, 6.49], [0.153, 5.432, 0.638], [9.608, 1.326, 1.94], [8.545, 5.209, 7.266]], "Zr": [[2.295, 8.342, 9.301], [0.745, 9.793, 1.242], [6.262, 7.753, 3.023], [7.288, 8.401, 5.835], [4.444, 10.765, 4.278], [6.753, 2.534, 0.374]]}}, "structure_relaxed_by_dft": {"cubic_cell_side_angstrom": 10.865, "positions_angstrom": {"Al": [[4.823, 7.682, 10.747], [5.037, 5.108, 8.764], [7.261, 5.563, 10.084], [5.659, 9.305, 8.809], [9.828, 0.024, 6.51], [6.868, 2.835, 8.102], [8.917, 0.959, 9.789], [9.575, 7.833, 10.778], [3.407, 7.765, 2.214], [1.807, 6.091, 4.796], [2.195, 4.984, 8.002], [9.019, 9.408, 2.903], [4.179, 2.348, 2.063], [0.277, 4.203, 6.39]], "O": [[1.16, 7.647, 5.042], [1.9, 5.09, 6.268], [3.76, 0.765, 2.641], [2.036, 6.474, 8.748], [2.339, 9.377, 7.55], [2.942, 6.262, 3.269], [8.729, 1.965, 0.672], [9.853, 5.365, 1.797], [5.047, 7.079, 1.567], [9.566, 8.338, 9.142], [0.187, 6.904, 0.007], [10.323, 1.878, 9.349], [0.099, 0.718, 1.288], [9.071, 0.004, 8.192], [4.374, 2.646, 0.247], [5.619, 6.279, 9.945], [8.649, 0.199, 2.555], [5.544, 1.55, 4.562], [8.292, 10.305, 10.542], [4.438, 8.909, 3.182], [3.176, 3.58, 2.682], [8.182, 6.777, 0.335], [5.709, 6.996, 4.955], [7.868, 2.983, 4.282], [8.178, 8.356, 4.07], [1.038, 9.622, 10.206], [9.176, 9.141, 6.569], [7.538, 4.491, 0.678], [5.745, 4.28, 4.805], [10.375, 2.966, 5.569], [10.67, 9.636, 3.723], [3.46, 0.646, 6.348], [6.253, 0.66, 0.875], [7.157, 8.786, 8.003], [5.063, 5.482, 7.085], [5.955, 9.159, 10.573], [6.282, 3.995, 9.367], [3.517, 4.198, 9.006], [10.009, 2.325, 3.115], [5.423, 2.38, 7.269], [9.874, 8.804, 1.381], [0.662, 0.296, 6.577], [5.883, 2.915, 2.428], [5.326, 10.763, 8.058], [7.404, 6.083, 2.831], [10.013, 5.457, 6.734], [3.46, 1.564, 8.804], [1.612, 5.107, 1.239], [6.016, 9.64, 5.158], [2.288, 9.981, 4.881], [4.311, 8.237, 9.025], [3.117, 8.069, 0.424], [0.913, 3.727, 8.098], [8.981, 0.847, 5.29], [7.24, 9.135, 1.897], [1.88, 8.678, 2.657], [7.495, 6.048, 6.224], [8.028, 3.667, 7.166], [8.253, 5.794, 8.712], [7.391, 1.784, 9.391], [1.794, 2.745, 10.369], [1.06, 4.815, 3.864], [10.611, 4.324, 10.389]], "Si": [[4.473, 1.142, 7.594], [9.31, 2.275, 4.601], [8.743, 9.255, 8.183], [1.188, 8.95, 4.131], [6.984, 10.115, 0.616], [6.279, 2.9, 4.065], [3.315, 2.752, 9.876], [5.955, 5.576, 5.733], [8.279, 5.649, 1.6], [0.407, 3.099, 9.569], [2.197, 4.812, 2.716], [2.101, 10.509, 6.469], [0.155, 5.432, 0.634], [9.593, 1.322, 1.931], [8.53, 5.202, 7.252]], "Zr": [[2.266, 8.31, 9.269], [0.786, 9.763, 1.21], [6.222, 7.77, 3.039], [7.295, 8.362, 5.812], [4.426, 10.738, 4.255], [6.735, 2.547, 0.368]]}}, "run_times": ["melt and quench on the learned potential PET-MAD-S 1.6 (with VASP's single points, to correct its pressure), 6 runs (98 to 101 atoms): 6,083 to 6,692 s each on 4 vCPUs (AMD EPYC).", "r²SCAN+rVV10 relaxation in VASP, 6 runs (98 to 101 atoms): 230 to 1,071 s each on 16 vCPUs (AMD EPYC, Intel Xeon).", "r²SCAN response to a field in VASP, 4 runs (98 to 101 atoms): 1,531 to 2,083 s each on 16 vCPUs (AMD EPYC).", "r²SCAN+rVV10 force constants in VASP, 4 runs (98 to 101 atoms): 550 to 660 s each on 16 vCPUs (AMD EPYC).", "r²SCAN+rVV10 elastic constants in VASP, 6 runs (98 to 101 atoms): 957 to 1,384 s each on 16 vCPUs (AMD EPYC).", "HSE06 levels in VASP, 4 runs (98 to 101 atoms): 111 to 201 s each on 16 vCPUs (AMD EPYC).", "r²SCAN optical spectrum in VASP, 4 runs (98 to 101 atoms): 650 to 847 s each on 16 vCPUs (AMD EPYC).", "r²SCAN response to a field in VASP (again, by damped steps, as the Born charges had missed their sum rule), 2 runs (98 to 101 atoms): 954 to 994 s each on 16 vCPUs (Intel Xeon)."]}